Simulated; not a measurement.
{"formula": "SrEu(OH)2I2", "space_group": "Cm", "property": "band gap", "method": {"name": "HSE06, without phonons or spin–orbit coupling, but for the values that name the coupling", "program": "our DFT code", "known_error": "In our tests on three rock-salt chalcogenides of divalent europium, HSE06's gap was 1 to 1.5 eV narrower than the measured one, and we have no test on its other compounds."}, "notes": ["The least direct gap is taken within one spin.", "With divalent europium this gap depends on the code: VASP's is usually about 0.3 eV narrower than our DFT code's.", "HSE06's band edges were sought on its k-mesh, at points where the ground state's bands lie at or near their edges, and where its own levels pointed to a narrower gap. So a place that symmetry doesn't fix is usually taken from those bands, and is only rough.", "That is with the moments along c, and is only an estimate, since a magnet's band edges may be other states in the two methods.", "Coordinates of k are in the reciprocal axes of the conventional cell.", "The remaining notes are on the crystal's structure and ground state.", "r²SCAN can make the volume of a compound of divalent Eu 5% too small.", "r²SCAN puts europium's filled 4f states too high, so the real gap may be much wider than r²SCAN's.", "r²SCAN can choose the wrong magnetic order, or give one to a crystal that really has none."], "caution": "The crystal's structure or ground state is in some doubt; see the notes after the results.", "structure": {"cell": {"a": 12.074, "b": 4.373, "c": 7.518, "beta": 108.3}, "sites": [["Sr", "2a", 0, 0, 0], ["Eu", "2a", 0.4024, 0, 0.5607], ["O", "2a", 0.541, 0, 0.8794], ["O", "2a", 0.8607, 0, 0.6776], ["H", "2a", 0.6226, 0, 0.8893], ["H", "2a", 0.7786, 0, 0.6648], ["I", "2a", 0.1014, 0, 0.4781], ["I", "2a", 0.3025, 0, 0.0885]], "relaxed_in": "r²SCAN", "starting_structure": "a calculated one from the Open Quantum Materials Database"}, "values": {"band_gap_eV": 2.68, "gap_type": "indirect", "valence_top_at": "near k = (0.98, 0.42, −0.01)", "conduction_bottom_at": "Γ", "least_direct_gap_eV": 2.76, "least_direct_gap_at": "Γ", "band_gap_with_spin_orbit_eV": 2.44}, "ground_state": {"method": "r²SCAN", "program": "our DFT code", "energy_above_hull_meV_per_atom": 1, "band_gap_eV": 0.88, "band_gap_with_spin_orbit_eV": 0.63, "magnetic_order": "ferromagnetic", "kind_of_order_is_decided_in_this_method": false}, "notes_on_the_results": {"notes": ["Both edges belong to the majority spin.", "The gap with spin–orbit coupling is HSE06's, less the 0.24 eV that the coupling takes from the gap in r²SCAN on this structure.", "The remaining notes are on the crystal's structure and ground state.", "The magnetic order is undecided, since the lowest states are too close to rank with confidence.", "The gap depends on the order: in r²SCAN and on the same k-points, another state, with opposed spins and no net moment, has a gap that is 0.08 eV wider."]}, "run_times": {"this_property": ["Our DFT code, HSE06 single point with band energies (8 atoms, 36 k-points, bands at 4 k-points, spin-polarised): 53 s on 16 vCPUs (Intel Xeon)."]}}